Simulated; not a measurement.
{"formula": "KTl4Np3O12", "space_group": "I4/mmm", "property": "relaxed structure and formation energy", "method": {"name": "r²SCAN+U (U = 1 eV on Np)", "program": "dft", "known_error": "On 18 oxides and halides of Np and Pu in our tests, each left out of the fit of its elements' energies, it missed measured formation enthalpies by 0.04 eV per atom on average, but, partly against estimated enthalpies, it put some halides 0.05 to 0.27 too low."}, "notes": ["A learned potential took the relaxation's first steps, and DFT finished it. No distortion of lower symmetry was looked for, except any that an order of spins or orbitals brings, so the crystal may be unstable against one.", "The values with spin–orbit coupling rest on a further run, with no atom moved and the spins started along c. All the others leave it out.", "The hull is built from a list of measured and predicted phases of these elements, in the same method. Most of those were relaxed by a learned potential and then loosely by DFT, which in a few left the potential's cell as it was.", "The energies of the metals with a U, and of O₂, F₂ and Cl₂, each have a shift that is fitted to measured formation enthalpies.", "A label such as Np1 counts that element's sites, in the structure's order.", "The formation energy is relative to bcc K, hcp Tl, Np's fitted energy and O₂'s fitted energy.", "Our list of phases has no other structure of this formula, so none was compared.", "The moments on neptunium are the spins alone, without the orbital moment, which opposes the spin and is usually as large or larger. The real moments on neptunium, and their order, may be quite different, or they may vanish.", "Neptunium has no stable isotope, so this crystal is radioactive.", "The formation energy isn't corrected for spin–orbit coupling.", "In our tests on NpO₂ and PuO₂, the gap in r²SCAN+U was 0.9 to 1.4 eV too narrow (against the measured gaps in McCleskey et al., J. Appl. Phys. 113, 013515, 2013).", "With spin–orbit coupling a gap in r²SCAN+U is usually too narrow, so it needn't be nearer the real one than the gap without.", "r²SCAN+U can choose the wrong magnetic order, or give one to a crystal that really has none.", "With a U, an order of the f orbitals can distort a crystal far more than it really does."], "caution": "Some of these results are doubtful; see the notes after them.", "structure": {"cell": {"a": 8.769, "c": 8.759}, "sites": [["K", "2a", 0, 0, 0], ["Tl", "8f", 0.25, 0.25, 0.25], ["Np", "2b", 0, 0, 0.5], ["Np", "4c", 0, 0.5, 0], ["O", "4d", 0, 0.5, 0.25], ["O", "4e", 0, 0, 0.2897], ["O", "8i", 0.2898, 0, 0], ["O", "8j", 0.2577, 0.5, 0]], "relaxed_in": "r²SCAN+U (U = 1 eV on Np)", "before_relaxation": {"source": "a calculated one from the Alexandria database", "space_group": "Im-3m", "cell": {"a": 8.845}, "sites": [["K", "2a", 0, 0, 0], ["Tl", "8c", 0.25, 0.25, 0.25], ["Np", "6b", 0, 0.5, 0.5], ["O", "12d", 0.25, 0, 0.5], ["O", "12e", 0.2889, 0, 0]]}}, "values": {"formation_energy_eV_per_atom": -2.211, "energy_above_hull_meV_per_atom": 40, "band_gap_eV": 1.21, "gap_is_direct": false, "least_direct_gap_eV": 1.31, "density_g_per_cm3": 8.68, "volume_Å3_per_atom": 16.84, "magnetic_order": "antiferromagnetic", "kind_of_order_is_decided_in_this_method": true, "net_moment_μB_per_formula_unit": 0.0, "band_gap_with_spin_orbit_eV": 0.85, "dimensions_of_bonding": 3, "is_polar": false, "nearest_neighbours_Å": {"Np–O": 1.84, "K–O": 2.54, "Tl–O": 3.1}, "neighbours": {"K": "6 O at 2.54 Å [KO₆ octahedron]", "Tl": "12 O (6 at 3.10 and 6 at 3.12 Å) [TlO₁₂ cuboctahedron]", "Np1": "6 O (2 at 1.84 and 4 at 2.12 Å, the nearest two 180° apart) [NpO₆ octahedron, uneven bonds]", "Np2": "6 O (2 at 1.84, 2 at 2.19 and 2 at 2.26 Å, the nearest two 180° apart) [NpO₆ octahedron, uneven bonds]", "O1 and O4": "2 Np at 2.12 to 2.26 Å (180° apart) and 4 Tl at 3.10 Å", "O2 and O3": "1 Np at 1.84 Å, 1 K at 2.54 Å and 4 Tl at 3.12 Å"}, "shortest_distances_of_other_pairs_Å": {"K–Tl": 3.8, "Tl–Np": 3.8}, "lowest_mixture_of_other_formulas": [{"formula": "Tl2NpO4", "space_group": "I4/mmm", "share_of_atoms": 0.525, "formation_energy_eV_per_atom": -2.077, "structure_is_by_analogy": true}, {"formula": "K2Np2O7", "space_group": "Imma", "share_of_atoms": 0.275, "formation_energy_eV_per_atom": -2.816, "structure_is_from": "Alexandria"}, {"formula": "Tl2Np2O7", "space_group": "Imma", "share_of_atoms": 0.138, "formation_energy_eV_per_atom": -2.406, "structure_is_by_analogy": true}, {"formula": "Tl2O3", "space_group": "Ia-3", "share_of_atoms": 0.062, "formation_energy_eV_per_atom": -0.872, "structure_is_from": "the Materials Project"}], "energy_above_that_mixture_meV_per_atom": 40}, "notes_on_the_results": {"notes": ["The crystal's relaxation began in space group Im-3m with 20 atoms in the primitive cell, and didn't keep that symmetry.", "Through its 12 O, Tl shares faces with 6 Tl and 6 Np, and corners with 12 Tl. Through its 6 O, each Np shares faces with 8 Tl, and corners with 4 Np (Np–O–Np 180°). That count leaves out K.", "Occupations of the f shells' natural orbitals, out of 1 for each spin, with U = 1 eV on Np: Np2, majority 0.99, 0.56, 0.29, 0.25, 0.15 × 2, 0.08 and minority 0.49, 0.22, 0.21, 0.13 × 2, 0.08, 0.00; Np1, 0.55, 0.31 × 2, 0.23, 0.22, 0.18, 0.01 in both spins. These 5f orbitals are found without spin–orbit coupling, which would mix them, so the real states are combinations of them.", "The electrons with a U may settle in several states, and this is the lowest that a search found in this cell. The orbitals with a U have less symmetry than the starting structure, and the atoms were free to follow.", "The band gap is indirect, from the zone-boundary point k = (1, 0, 0) to Γ. The least direct gap lies at the zone-boundary point k = (1, 0, 0). Here k is in the reciprocal axes of the conventional cell."]}, "run_times": {"relaxation_and_ground_state": ["The learned potential PET-OMat, first guess at the structure, which DFT may not use (20 atoms): 14 s on 4 vCPUs (AMD EPYC).", "r²SCAN+U single point, 12 runs: from 24 s (20 atoms, 3×3×3 k-mesh, spin-polarised, light settings) to 2.4 min (40 atoms, 16 k-points, spin-polarised, light settings) on 4 vCPUs, summing to 13 min.", "r²SCAN+U single point, 6 runs (spin-polarised): from 13 s (20 atoms, 3×3×3 k-mesh) to 99 s (40 atoms, 16 k-points, light settings) on 16 vCPUs, summing to 5.4 min.", "r²SCAN+U search for the lowest filling of the orbitals, 3 runs (20 atoms, 2×2×2 k-mesh, spin-polarised, light settings): 45 s to 3.9 min each on 4 vCPUs (Intel Xeon), summing to 7.7 min.", "r²SCAN+U relaxation, 2 runs (20 atoms, 4×4×4 k-mesh, spin-polarised, 7 steps): 48 to 64 s each on 16 vCPUs (AMD EPYC).", "r²SCAN+U single point with band energies, 2 runs (20 atoms, 5×5×5 k-mesh, spin-polarised): 22 s (bands at 8 k-points) and 27 s (bands at 56 k-points) on 16 vCPUs (AMD EPYC).", "r²SCAN+U single point with band energies (20 atoms, 3×3×3 k-mesh, bands at 10 k-points, spin-polarised): 1.8 min on 4 vCPUs (Intel Xeon).", "r²SCAN+U+SOC single point with band energies, 2 runs (20 atoms, 3×3×3 k-mesh): 2.7 min (bands at 10 k-points) and 3.4 min (with a search for the band edges over many further k-points) on 16 vCPUs.", "Together these used 5.3 vCPU-hours."]}}